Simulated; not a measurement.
{"formula": "SrNiF6", "space_group": "R-3m", "property": "point defect", "of": {"defect": "Na on Sr's site"}, "method": {"name": "HSE06 supercell at one k-point, with the atoms held where r²SCAN left them after a search in PBEsol, and corrected for its size", "program": "VASP 6.6.1, with our DFT code for the band gap and the permittivities, and pydefect 0.10.1 for the correction", "known_error": "Only two deep acceptors' levels were checked, which were 0.06 and 0.13 eV deeper than measured; it binds localised holes less deeply than our study in r²SCAN, by up to 2 eV in the widest gaps."}, "notes": ["Charges from +1 to −1 were calculated, in a supercell of 72 atoms whose images lie 9.7 Å apart. There, at one mean-value k-point, away from Γ, VASP relaxed nine defect structures with PBEsol, and then, with r²SCAN, the best at each charge that the defect held. A relaxation stops, often at its first step in the second functional, once it is predicted to gain under 4 meV more in the first or 8 meV in the second, and that gain is counted. One that runs out of steps may have up to 50 meV left. The size correction (after Kumagai and Oba) uses a static permittivity of 7.5 to 10.2 by axis.", "Only the nearest neighbours are listed, so longer bonds may be left out. The host's Ni may turn high-spin beside a defect, which wasn't sought, so lower states may have been missed.", "In such a compound of Ni, HSE06's gap may be too wide as well as too narrow, and the levels' depths err with it.", "The remaining notes are on the crystal's structure and ground state.", "The gap of a halide in r²SCAN is typically 25 to 35% too narrow, by our tests."], "caution": "Some of these results are doubtful; see the notes after them.", "structure": {"cell": {"a": 7.106, "c": 6.625}, "sites": [["Sr", "3a", 0, 0, 0], ["Ni", "3b", 0, 0, 0.5], ["F", "18h", 0.115, 0.885, 0.6614]], "relaxed_in": "r²SCAN", "starting_structure": "a measured one from the Crystallography Open Database"}, "values": {"host_band_gap_eV": 3.94, "stable_charges": [0, -1], "further_charges_may_be_stable": true, "transition_levels": [{"charges": "0/-1", "above_valence_band_eV": null, "below_conduction_band_eV": null}]}, "ground_state": {"method": "r²SCAN", "program": "our DFT code", "energy_above_hull_meV_per_atom": 0, "magnetic_order": "none"}, "notes_on_the_results": {"notes": ["VASP then ran HSE06 on two of the defect's structures and on the perfect cell, with the atoms held. Those are the states that were stable in r²SCAN or might become so, and the hybrid hasn't tested any other charge. The valence-band top is the perfect cell's highest level, moved by r²SCAN's step from its k-point to the true top, and the gap of 3.9 eV is HSE06's by our DFT code.", "As the Fermi level rises through the gap, the defect's charge goes from 0 to −1. (0/−1) isn't settled: at a charge of 0, the study in r²SCAN, with self-interaction taken out, traps its hole, and the hybrid binds it less than that study does, and by under 0.6 eV if at all, on a structure from that study. It isn't known whether the defect can turn positive.", "Counting from the valence-band top, the study from r²SCAN's energies, in the same gap, has (0/−1) at 1.24 eV. That study's energy at a charge of 0 isn't plain r²SCAN's, whose self-interaction tends to spread a carrier. The trapped hole's energy is taken from its orbital, as calculated in the same structure without that carrier.", "At a charge of −1, it has 11 F at 2.45 to 2.86 Å, where Sr had 12 F at 2.65 to 2.69 Å (of which 1 F is now 3.00 Å away), and lies 0.3 Å off the site.", "With self-interaction taken out, the study in r²SCAN traps a hole 1.24 eV from the valence-band top, at a charge of 0. Methods can differ by half an eV or more on such a carrier, even on one structure.", "These further numbers aren't settled. A state at a charge of 0 isn't counted, since a carrier is bound less than in r²SCAN with its self-interaction taken out. If it is counted, then by HSE06's own states, at 0 and −1, (0/−1) lies 0.42 eV above the valence-band top.", "No starting structure put a second hole into the first one's distortion, so a state with two may lie lower than any here, which would deepen its level or add one.", "The remaining notes are on the crystal's structure and ground state.", "An estimate puts this formula's other structure higher. It rests on a stored DFT result in our DFT code's r²SCAN."]}, "run_times": {"this_property": ["Our DFT code, r²SCAN single point (8 atoms, 100 k-points): 7 s on 4 vCPUs (AMD EPYC).", "Our DFT code, HSE06 single point with band energies (8 atoms, 5×5×5 k-mesh, bands at 3 k-points): 30 s on 16 vCPUs (AMD EPYC).", "Our DFT code, r²SCAN single point with band energies (8 atoms, 176 k-points, bands at 4 k-points): 6 s on 4 vCPUs (AMD EPYC).", "Our DFT code, r²SCAN DFPT Γ-point phonons, permittivity and Born charges with their ground state (8 atoms, 160 k-points, further k-points of its own for the field's response): 22 s on 16 vCPUs (AMD EPYC).", "pydefect, finite-size charge corrections, 19 runs: 3 to 5 s each on 4 vCPUs (AMD EPYC), summing to 62 s.", "Its runs, timed or not, include those on the perfect crystal, and the semilocal search for the defect's structures."]}}